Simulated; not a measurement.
{"stack": "Si₀.₅Ge₀.₅ on Si(001)", "model": "The clean cell has 240 atoms and is 12.2 × 12.2 Å in the plane. It repeats 17 Å of Si₀.₅Ge₀.₅ and 16 Å of Si, with no vacuum. The cell is a coherent (001) superlattice of 17 Å of Si₀.₅Ge₀.₅ and 16 Å of Si, with Si's r²SCAN lattice constant in the plane (a = 5.444 Å). The Si₀.₅Ge₀.₅ is compressed by 1.9%. The alloy is quasi-random, with nearly its mean composition in each plane, and its band edges are those of a small cell that was chosen to match larger random ones'. It was built from the ideal lattices, and r²SCAN relaxed its atoms and, with the alloy ordered, its period.", "method": "Plane-wave PAW DFT, with waves that fade out about a cutoff of 510 eV and end at 561, the one k-point (¼, ¼, ¼) and 0.01 eV of Gaussian smearing. The meta-GGA r²SCAN and the screened hybrid HSE06 each relaxed all the atoms, at a fixed lattice. A layer's band edges are calculated apart, in the same functional on a k-mesh, and lined up by the potential at its inner atoms. They are the bulk material's, and lack a thin layer's confinement, though a monolayer's are those of the lone sheet. A crystal's have r²SCAN's shift from spin–orbit coupling, which nothing else has, and a glass's lie in the tails of its bands. The edges of Si₀.₅Ge₀.₅ are its own crystal's, with the stack's lattice, over the whole zone and with r²SCAN's shift from spin–orbit coupling. The edges of Si are its own crystal's, with the stack's lattice, over the whole zone and with r²SCAN's shift from spin–orbit coupling.", "known_errors": "Against 7 measured valence offsets of heterojunctions, HSE06 was 0.12 eV off on average (23% of their size). That missed our marks, but beat predicting no change between like cases. This stack's HSE06 barrier for holes from Si₀.₅Ge₀.₅ into Si, as a mean over its interfaces, is 0.15 eV (42%) over one laboratory's measurement. G₀W₀'s edges aren't shown to be better than the hybrids'. It has no vertex terms or vibrations, its gap of Si is 1.41 eV, or 26% over the 1.12 measured at room temperature, and a start from r²SCAN made seven crystals' gaps 6 to 15% narrower.", "band_offsets": [{"at": "interface 1, the (001) interface of Si₀.₅Ge₀.₅ under Si", "from": "Si₀.₅Ge₀.₅", "into": "Si", "barrier for holes, eV": {"HSE06": 0.51, "HISS": 0.55, "TASK": 0.49, "r²SCAN": 0.48}, "barrier for electrons, eV": {"HSE06": -0.12, "HISS": -0.12, "TASK": -0.2, "r²SCAN": -0.14}}, {"at": "interface 2, the (001) interface of Si under Si₀.₅Ge₀.₅", "from": "Si₀.₅Ge₀.₅", "into": "Si", "barrier for holes, eV": {"HSE06": 0.51, "HISS": 0.55, "TASK": 0.49, "r²SCAN": 0.48}, "barrier for electrons, eV": {"HSE06": -0.12, "HISS": -0.13, "TASK": -0.2, "r²SCAN": -0.14}}], "layers": [{"material": "Si₀.₅Ge₀.₅", "heights_angstrom": [0.0, 16.9], "bulk_gap_eV": {"HSE06": 0.73, "HISS": 0.98, "TASK": 0.72, "r²SCAN": 0.42}, "the edges' shifts by G₀W₀ from HSE06, in the bulk crystal, eV": {"valence": -0.55, "conduction": -0.31}, "HSE06's slope of an electron's energy along z, eV/nm, by a fit that is drawn towards zero where the sites scatter": 0.0}, {"material": "Si", "heights_angstrom": [16.9, 33.2], "bulk_gap_eV": {"HSE06": 1.13, "HISS": 1.41, "TASK": 1.0, "r²SCAN": 0.76}, "the edges' shifts by G₀W₀ from HSE06, in the bulk crystal, eV": {"valence": -0.55, "conduction": -0.27}, "HSE06's slope of an electron's energy along z, eV/nm, by a fit that is drawn towards zero where the sites scatter": 0.0}], "this_cell's_own_gap_at_its_k_point_eV": {"HSE06": 1.24, "HISS": 1.49, "TASK": 1.18, "r²SCAN": 0.9}, "structure_in_HSE06": {"lattice_angstrom": [[12.174, 0.0, 0.0], [0.0, 12.174, 0.0], [0.0, 0.0, 33.197]], "symbols": ["Si", "Si", "Ge", "Ge", "Ge", "Si", "Si", "Ge", "Si", "Ge", "Ge", "Si", "Si", "Ge", "Ge", "Si", "Ge", "Si", "Ge", "Si", "Si", "Ge", "Si", "Ge", "Si", "Si", "Ge", "Ge", "Si", "Ge", "Ge", "Si", "Si", "Ge", "Ge", "Si", "Ge", "Si", "Ge", "Si", "Si", "Ge", "Si", "Ge", "Ge", "Si", "Si", "Ge", "Si", "Ge", "Si", "Si", "Ge", "Si", "Si", "Ge", "Ge", "Ge", "Si", "Ge", "Si", "Si", "Ge", "Ge", "Ge", "Si", "Si", "Si", "Ge", "Ge", "Si", "Ge", "Ge", "Ge", "Si", "Si", "Si", "Ge", "Ge", "Si", "Si", "Si", "Si", "Ge", "Ge", "Ge", "Ge", "Si", "Ge", "Si", "Si", "Si", "Ge", "Si", "Ge", "Si", "Ge", "Si", "Ge", "Ge", "Ge", "Si", "Ge", "Si", "Ge", "Ge", "Si", "Si", "Si", "Ge", "Ge", "Si", "Si", "Si", "Si", "Ge", "Si", "Ge", "Ge", "Ge", "Si", "Si", "Si", "Si", "Si", "Si", "Si", "Si", "Si", "Si", "Si", "Si", "Si", "Si", "Si", "Si", "Si", "Si", "Si", "Si", "Si", "Si", "Si", "Si", "Si", "Si", "Si", "Si", "Si", "Si", "Si", "Si", "Si", "Si", "Si", "Si", "Si", "Si", "Si", "Si", "Si", "Si", "Si", "Si", "Si", "Si", "Si", "Si", "Si", "Si", "Si", "Si", "Si", "Si", "Si", "Si", "Si", "Si", "Si", "Si", "Si", "Si", "Si", "Si", "Si", "Si", "Si", "Si", "Si", "Si", "Si", "Si", "Si", "Si", "Si", "Si", "Si", "Si", "Si", "Si", "Si", "Si", "Si", "Si", "Si", "Si", "Si", "Si", "Si", "Si", "Si", "Si", "Si", "Si", "Si", "Si", "Si", "Si", "Si", "Si", "Si", "Si", "Si", "Si", "Si", "Si", "Si", "Si", "Si", "Si", "Si", "Si", "Si", "Si", "Si", "Si", "Si", "Si", "Si", "Si"], "positions_angstrom": [[3.04, 3.02, 0.73], [5.46, 7.97, 0.69], [7.91, 12.77, 0.69], [10.34, 5.47, 0.67], [12.8, 10.31, 0.7], [4.27, -0.6, 0.73], [6.67, 4.27, 0.67], [9.11, 9.16, 0.7], [11.59, 1.82, 0.67], [14.01, 6.67, 0.72], [0.02, 0.02, 2.11], [2.41, 4.82, 2.11], [4.89, 9.77, 2.1], [7.25, 2.45, 2.11], [9.79, 7.32, 2.13], [3.65, 1.21, 2.11], [6.07, 6.11, 2.05], [8.48, 10.96, 2.13], [11.0, 3.63, 2.1], [13.4, 8.5, 2.13], [1.86, 0.62, 3.51], [4.23, 5.48, 3.5], [6.68, 10.37, 3.51], [9.12, 3.04, 3.52], [11.64, 7.88, 3.52], [5.44, 1.79, 3.52], [7.9, 6.73, 3.53], [10.31, 11.56, 3.51], [12.8, 4.26, 3.52], [15.23, 9.15, 3.51], [1.22, 2.43, 4.94], [3.65, 7.31, 4.9], [6.08, 12.17, 4.9], [8.49, 4.88, 4.97], [10.99, 9.7, 4.91], [2.47, -1.17, 4.9], [4.86, 3.62, 4.94], [7.28, 8.57, 4.9], [9.72, 1.21, 4.99], [12.2, 6.07, 4.89], [3.03, 3.06, 6.37], [5.47, 7.9, 6.29], [7.84, 12.79, 6.33], [10.39, 5.48, 6.35], [12.82, 10.42, 6.33], [4.26, -0.57, 6.28], [6.68, 4.22, 6.36], [9.12, 9.09, 6.32], [11.57, 1.82, 6.38], [14.02, 6.66, 6.31], [0.01, 0.04, 7.79], [2.46, 4.85, 7.75], [4.85, 9.78, 7.7], [7.26, 2.41, 7.72], [9.72, 7.28, 7.76], [3.66, 1.22, 7.75], [6.08, 6.05, 7.75], [8.55, 10.99, 7.72], [10.99, 3.63, 7.73], [13.38, 8.53, 7.74], [1.82, 0.62, 9.16], [4.24, 5.44, 9.15], [6.7, 10.37, 9.15], [9.13, 3.02, 9.08], [11.52, 7.9, 9.18], [5.48, 1.87, 9.15], [7.92, 6.69, 9.12], [10.38, 11.55, 9.14], [12.8, 4.24, 9.16], [15.21, 9.15, 9.18], [1.27, 2.42, 10.57], [3.66, 7.26, 10.58], [6.11, 12.24, 10.58], [8.52, 4.87, 10.52], [10.91, 9.76, 10.55], [2.4, -1.17, 10.54], [4.83, 3.64, 10.54], [7.31, 8.5, 10.56], [9.74, 1.18, 10.55], [12.21, 6.08, 10.56], [3.05, 3.05, 11.96], [5.49, 7.88, 11.97], [7.94, 12.8, 12.01], [10.37, 5.49, 11.95], [12.76, 10.37, 11.94], [4.21, -0.57, 11.95], [6.67, 4.22, 11.96], [9.12, 9.19, 11.96], [11.6, 1.81, 11.97], [14.0, 6.64, 11.97], [-0.02, -0.02, 13.39], [2.44, 4.85, 13.36], [4.89, 9.73, 13.34], [7.33, 2.42, 13.38], [9.69, 7.34, 13.36], [3.65, 1.26, 13.36], [6.06, 6.08, 13.41], [8.56, 10.98, 13.36], [10.96, 3.66, 13.41], [13.39, 8.48, 13.34], [1.83, 0.62, 14.75], [4.21, 5.45, 14.8], [6.74, 10.38, 14.77], [9.1, 3.07, 14.78], [11.54, 7.95, 14.81], [5.48, 1.83, 14.78], [7.91, 6.66, 14.79], [10.36, 11.56, 14.76], [12.81, 4.28, 14.76], [15.24, 9.08, 14.79], [1.22, 2.47, 16.2], [3.66, 7.25, 16.2], [6.08, 12.18, 16.2], [8.52, 4.87, 16.17], [10.94, 9.79, 16.19], [2.44, -1.22, 16.2], [4.87, 3.67, 16.18], [7.32, 8.5, 16.19], [9.72, 1.22, 16.16], [12.19, 6.07, 16.2], [3.08, 3.06, 17.58], [5.46, 7.89, 17.57], [7.89, 12.78, 17.57], [10.32, 5.46, 17.56], [12.75, 10.36, 17.57], [4.29, -0.6, 17.58], [6.69, 4.27, 17.54], [9.16, 9.14, 17.57], [11.55, 1.83, 17.58], [14.02, 6.7, 17.59], [-0.01, 0.01, 18.93], [2.45, 4.87, 18.94], [4.87, 9.73, 18.93], [7.3, 2.44, 18.91], [9.75, 7.3, 18.92], [3.66, 1.22, 18.93], [6.09, 6.08, 18.93], [8.52, 10.96, 18.93], [10.94, 3.65, 18.93], [13.39, 8.53, 18.93], [1.83, 0.61, 20.28], [4.27, 5.48, 20.3], [6.69, 10.34, 20.29], [9.12, 3.04, 20.29], [11.57, 7.9, 20.29], [5.48, 1.83, 20.29], [7.92, 6.7, 20.28], [10.34, 11.57, 20.29], [12.78, 4.26, 20.28], [15.21, 9.14, 20.28], [1.22, 2.44, 21.64], [3.65, 7.31, 21.64], [6.09, 12.17, 21.64], [8.52, 4.87, 21.64], [10.95, 9.74, 21.64], [2.43, -1.21, 21.64], [4.87, 3.65, 21.65], [7.31, 8.52, 21.65], [9.73, 1.22, 21.65], [12.18, 6.08, 21.65], [3.04, 3.05, 23.0], [5.48, 7.91, 23.0], [7.91, 12.78, 23.01], [10.35, 5.48, 23.0], [12.78, 10.35, 23.0], [4.26, -0.6, 23.0], [6.7, 4.26, 23.01], [9.13, 9.13, 23.0], [11.56, 1.83, 23.0], [14.0, 6.7, 23.0], [0.0, 0.0, 24.36], [2.43, 4.87, 24.36], [4.87, 9.74, 24.36], [7.31, 2.43, 24.36], [9.74, 7.3, 24.36], [3.65, 1.22, 24.36], [6.09, 6.09, 24.37], [8.52, 10.95, 24.36], [10.96, 3.65, 24.36], [13.39, 8.52, 24.36], [1.82, 0.61, 25.72], [4.26, 5.48, 25.72], [6.69, 10.35, 25.72], [9.13, 3.04, 25.72], [11.56, 7.92, 25.72], [5.48, 1.83, 25.72], [7.91, 6.69, 25.72], [10.34, 11.57, 25.72], [12.78, 4.27, 25.72], [15.22, 9.13, 25.72], [1.22, 2.44, 27.08], [3.65, 7.31, 27.07], [6.08, 12.17, 27.08], [8.52, 4.87, 27.08], [10.95, 9.74, 27.08], [2.43, -1.21, 27.07], [4.87, 3.65, 27.08], [7.3, 8.52, 27.08], [9.74, 1.22, 27.08], [12.17, 6.09, 27.08], [3.04, 3.05, 28.44], [5.47, 7.91, 28.43], [7.91, 12.78, 28.44], [10.35, 5.48, 28.44], [12.79, 10.35, 28.43], [4.26, -0.61, 28.43], [6.7, 4.26, 28.44], [9.12, 9.13, 28.44], [11.57, 1.83, 28.44], [14.0, 6.7, 28.44], [0.01, 0.0, 29.8], [2.44, 4.87, 29.8], [4.87, 9.73, 29.78], [7.3, 2.43, 29.8], [9.73, 7.3, 29.8], [3.65, 1.22, 29.79], [6.08, 6.08, 29.8], [8.52, 10.96, 29.8], [10.96, 3.65, 29.8], [13.39, 8.53, 29.8], [1.84, 0.61, 31.17], [4.26, 5.48, 31.17], [6.68, 10.35, 31.15], [9.13, 3.04, 31.15], [11.56, 7.92, 31.14], [5.46, 1.83, 31.16], [7.9, 6.7, 31.16], [10.36, 11.57, 31.15], [12.79, 4.25, 31.15], [15.22, 9.13, 31.15], [1.24, 2.44, 32.53], [3.67, 7.32, 32.52], [6.05, 12.16, 32.51], [8.48, 4.85, 32.5], [10.95, 9.75, 32.49], [2.47, -1.22, 32.53], [4.84, 3.65, 32.54], [7.28, 8.52, 32.51], [9.77, 1.22, 32.52], [12.18, 6.09, 32.48]]}, "run_times": ["r²SCAN relaxation (240 atoms): 43 s on 16 vCPUs (AMD EPYC).", "r²SCAN single point with a search for lower states in the DFT code (240 atoms): 144 s on 16 vCPUs (AMD EPYC).", "HSE06 relaxation (240 atoms): 14 s on one H200.", "HSE06 single point with a search for lower states in the DFT code (240 atoms): 37 s on one H200.", "HISS single point with a search for lower states in the DFT code (240 atoms): 59 s on one H100.", "TASK single point with a search for lower states in the DFT code (240 atoms): 131 s on 16 vCPUs (AMD EPYC)."]}